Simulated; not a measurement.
{"series": "Selective deposition: tBuCOOH [pivalic acid] on each surface", "what_changes": "the surface", "about": "These values are gathered from the members' own records, and the series may have further members that aren't given here. A pair of members is compared in the methods that have both. The methods disagree on it if two put it in opposite orders, each by more than any stated margin, and it's otherwise too close to tell if one is within that margin. Signs are counted likewise. A percentage is null where the mean size is within the margin. Agreement between methods doesn't show that they're right.", "quantities": [{"quantity": "the whole molecule's adsorption energy, in eV", "methods_and_checks": ["Plane-wave PAW DFT on slabs in the DFT code. Learned potentials proposed the structures, r²SCAN+rVV10 converged them, and any other method is a single point on those. Energies have no zero-point terms. The fastest of the searched reactions is taken for each member, by transition-state theory at 250 °C and 10 Pa, so its sort can change along the series. No rate can exceed the gas's collisions with a site. A star marks what is bound to the surface, and an amorphous face is one small patch, whose sites may not be typical. A product can fall back until its by-product leaves, or until a further step uses it up, which is assumed to take a second. An H atom that splits off an arriving molecule on a metal is assumed not to return. This method's transition states missed our check against measurements: r²SCAN+rVV10 put 18 of 19, mostly of small molecules on silicon and metals, lower against the gas than experiments do, and was off by 0.38 eV on average (76% of their mean size, or 3.7 decades in a rate at 250 °C), and rev-vdW-DF2 by 0.30 eV (59%). A second check judged r²SCAN+rVV10's mean errors by pass marks that we fixed beforehand. Its measurements are mostly of small molecules, and its desorptions mostly of weakly bound ones, near 200 K. The 55 free-energy barriers to desorption from metals were 22% off, mostly too high, which passes, but is no better than guessing one value for all (rev-vdW-DF2 was 30% off, mostly too low, and misses). Without Au and Ag r²SCAN+rVV10's error is 32%, which would miss. The 31 on bare oxides and graphite were 18% off, which passes (rev-vdW-DF2 was 29% off, and misses). The 20 prefactors of desorption were 1.5 decades off, mostly too high, which only just passes, but is no better than guessing one value for all. The 16 free-energy barriers to a first reaction on metals were 26% off, mostly too low, which misses (rev-vdW-DF2 was 26% off, mostly too low, and misses). The 14 free-energy barriers to a layer's decomposition on metals were 51% off, mostly too high, which misses, and is no better than guessing one value for all (rev-vdW-DF2 was 50% off, and misses). The worst was four times too high, in a perfect layer that left its fragments no free site, and 3 more layers gave no value. The 10 chances that a precursor reacts at a collision were 4.2 decades off, too high in 8, which misses, and is no better than guessing one value for all (rev-vdW-DF2 was 4.0 decades off, too high in 8, and misses). About half of those references are our estimates from the dose that saturates a face, whereas the calculation is for its best site. The 12 chances that H₂ or CH₄ reacts at a collision with a metal were 1.6 decades off, too high in 12, which passes (rev-vdW-DF2 was 1.0 decades off, too high in 10, and passes). The 43 full layers' densities were 27% off, which misses. On metals the outcome was right for 42 of 43 molecules that react on heating, and 18 of 27 that leave whole, which misses. Another 5 of its slowest cases hadn't ended. No rate was checked for a precursor of Mo, Ru or Hf, on a native oxide, or for any precursor on a layer. These are calculated steps on ideal slabs, and no forecast of whether or where a film grows, even where the methods agree. A rule that we built on such steps called 22 of 50 published cases of selective deposition rightly (44%), where always saying “no selectivity” gets 25."], "members": [{"member": "amorphous Al₂O₃ with 7.2 OH per nm²", "note": "One of the face's protons moved to, or well towards, another atom under the bound molecule. The binding includes that, and no barrier to it was searched for.", "r²SCAN+rVV10": -1.61, "rev-vdW-DF2": -1.43, "optB88-vdW": -1.57, "HSE06-D3(BJ)": -1.56, "ωB97M-V": -1.54}, {"member": "amorphous HfO₂ with 6.7 OH per nm²", "r²SCAN+rVV10": -1.57, "rev-vdW-DF2": -1.35, "optB88-vdW": -1.57, "HSE06-D3(BJ)": -1.62, "ωB97M-V": -1.58}, {"member": "amorphous SiO₂ with 4.1 OH per nm²", "r²SCAN+rVV10": -1.32, "rev-vdW-DF2": -1.24, "optB88-vdW": -1.47, "HSE06-D3(BJ)": -1.36, "ωB97M-V": -1.3}, {"member": "amorphous Si₃N₄ with 4.3 NH₂ and 4.3 NH per nm²", "r²SCAN+rVV10": -1.08, "rev-vdW-DF2": -0.99, "optB88-vdW": -1.14, "HSE06-D3(BJ)": -1.09, "ωB97M-V": -1.02}, {"member": "bare Cu(111)", "r²SCAN+rVV10": -0.83, "rev-vdW-DF2": -0.59, "optB88-vdW": -0.7}, {"member": "bare Mo(110)", "r²SCAN+rVV10": -2.17, "rev-vdW-DF2": -1.87, "optB88-vdW": -1.94}, {"member": "bare Ru(0001)", "r²SCAN+rVV10": -1.27, "rev-vdW-DF2": -1.05, "optB88-vdW": -1.12}, {"member": "bare TiN(100)", "r²SCAN+rVV10": -1.33, "rev-vdW-DF2": -1.13, "optB88-vdW": -1.25}, {"member": "methylated amorphous SiO₂ (a model of SiOCH), with 2.8 Si–CH₃ and 1.4 OH per nm²", "r²SCAN+rVV10": -0.9, "rev-vdW-DF2": -0.82, "optB88-vdW": -1.05, "HSE06-D3(BJ)": -0.92, "ωB97M-V": -0.92}], "agreement": {"margin": 0.03, "all methods": {"on_each_member's_sign": {"agree": 9, "disagree": 0}, "on_each_pair's_order": {"agree": 33, "disagree": 1, "too_close_to_tell": 2}}, "rev-vdW-DF2 against r²SCAN+rVV10": {"on_each_member's_sign": {"agree": 9, "disagree": 0}, "on_each_pair's_order": {"agree": 35, "disagree": 0, "too_close_to_tell": 1}, "mean_difference": 0.179, "mean_absolute_difference_as_percent_of_the_mean_size": 13.3, "mean_absolute_difference_in_changes_between_members_as_percent_of_their_mean_size": 19.5}, "optB88-vdW against r²SCAN+rVV10": {"on_each_member's_sign": {"agree": 9, "disagree": 0}, "on_each_pair's_order": {"agree": 33, "disagree": 0, "too_close_to_tell": 3}, "mean_difference": 0.03, "mean_absolute_difference_as_percent_of_the_mean_size": 8.2, "mean_absolute_difference_in_changes_between_members_as_percent_of_their_mean_size": 33.8}, "HSE06-D3(BJ) against r²SCAN+rVV10": {"on_each_member's_sign": {"agree": 5, "disagree": 0}, "on_each_pair's_order": {"agree": 9, "disagree": 1}, "mean_difference": -0.014, "mean_absolute_difference_as_percent_of_the_mean_size": 2.6, "mean_absolute_difference_in_changes_between_members_as_percent_of_their_mean_size": 12.0}, "ωB97M-V against r²SCAN+rVV10": {"on_each_member's_sign": {"agree": 5, "disagree": 0}, "on_each_pair's_order": {"agree": 9, "disagree": 1}, "mean_difference": 0.024, "mean_absolute_difference_as_percent_of_the_mean_size": 2.8, "mean_absolute_difference_in_changes_between_members_as_percent_of_their_mean_size": 13.1}}}, {"quantity": "the energy of the fastest reaction's top, from the reactants, in eV", "methods_and_checks": ["Plane-wave PAW DFT on slabs in the DFT code. Learned potentials proposed the structures, r²SCAN+rVV10 converged them, and any other method is a single point on those. Energies have no zero-point terms. The fastest of the searched reactions is taken for each member, by transition-state theory at 250 °C and 10 Pa, so its sort can change along the series. No rate can exceed the gas's collisions with a site. A star marks what is bound to the surface, and an amorphous face is one small patch, whose sites may not be typical. A product can fall back until its by-product leaves, or until a further step uses it up, which is assumed to take a second. An H atom that splits off an arriving molecule on a metal is assumed not to return. This method's transition states missed our check against measurements: r²SCAN+rVV10 put 18 of 19, mostly of small molecules on silicon and metals, lower against the gas than experiments do, and was off by 0.38 eV on average (76% of their mean size, or 3.7 decades in a rate at 250 °C), and rev-vdW-DF2 by 0.30 eV (59%). A second check judged r²SCAN+rVV10's mean errors by pass marks that we fixed beforehand. Its measurements are mostly of small molecules, and its desorptions mostly of weakly bound ones, near 200 K. The 55 free-energy barriers to desorption from metals were 22% off, mostly too high, which passes, but is no better than guessing one value for all (rev-vdW-DF2 was 30% off, mostly too low, and misses). Without Au and Ag r²SCAN+rVV10's error is 32%, which would miss. The 31 on bare oxides and graphite were 18% off, which passes (rev-vdW-DF2 was 29% off, and misses). The 20 prefactors of desorption were 1.5 decades off, mostly too high, which only just passes, but is no better than guessing one value for all. The 16 free-energy barriers to a first reaction on metals were 26% off, mostly too low, which misses (rev-vdW-DF2 was 26% off, mostly too low, and misses). The 14 free-energy barriers to a layer's decomposition on metals were 51% off, mostly too high, which misses, and is no better than guessing one value for all (rev-vdW-DF2 was 50% off, and misses). The worst was four times too high, in a perfect layer that left its fragments no free site, and 3 more layers gave no value. The 10 chances that a precursor reacts at a collision were 4.2 decades off, too high in 8, which misses, and is no better than guessing one value for all (rev-vdW-DF2 was 4.0 decades off, too high in 8, and misses). About half of those references are our estimates from the dose that saturates a face, whereas the calculation is for its best site. The 12 chances that H₂ or CH₄ reacts at a collision with a metal were 1.6 decades off, too high in 12, which passes (rev-vdW-DF2 was 1.0 decades off, too high in 10, and passes). The 43 full layers' densities were 27% off, which misses. On metals the outcome was right for 42 of 43 molecules that react on heating, and 18 of 27 that leave whole, which misses. Another 5 of its slowest cases hadn't ended. No rate was checked for a precursor of Mo, Ru or Hf, on a native oxide, or for any precursor on a layer. These are calculated steps on ideal slabs, and no forecast of whether or where a film grows, even where the methods agree. A rule that we built on such steps called 22 of 50 published cases of selective deposition rightly (44%), where always saying “no selectivity” gets 25."], "members": [{"member": "amorphous HfO₂ with 6.7 OH per nm²", "note": "OH* + tBuCOOH → O₂CtBu* + H₂O. A path with no barrier was found."}, {"member": "amorphous SiO₂ with 4.1 OH per nm²", "note": "OH* + tBuCOOH → O₂CtBu* + H₂O. One of its bonds parts where no saddle was located, so its saddle is that of another stage.", "r²SCAN+rVV10": -0.11, "rev-vdW-DF2": -0.04, "optB88-vdW": -0.22, "HSE06-D3(BJ)": -0.1, "ωB97M-V": -0.08}, {"member": "amorphous Si₃N₄ with 4.3 NH₂ and 4.3 NH per nm²", "note": "NH₂* + tBuCOOH → O₂CtBu* + NH₃. Another reaction is quicker, but mostly turns back (tBuCOOH → O₂CtBu* + H*, by O–H scission, opening one of the face's Si–N bonds).", "r²SCAN+rVV10": -0.27, "rev-vdW-DF2": -0.22, "optB88-vdW": -0.4, "HSE06-D3(BJ)": -0.25, "ωB97M-V": -0.29}, {"member": "bare Cu(111)", "note": "tBuCOOH → O₂CtBu* + H*, by O–H scission.", "r²SCAN+rVV10": -0.18, "rev-vdW-DF2": 0.13, "optB88-vdW": 0.05}, {"member": "bare Mo(110)", "note": "tBuCOOH → C₅H₉O* + O* + H*, in which further bonds part too. Bonds other than its own changed too, and the energies include that.", "r²SCAN+rVV10": -1.66, "rev-vdW-DF2": -1.42, "optB88-vdW": -1.44}, {"member": "bare Ru(0001)", "note": "tBuCOOH → O₂CtBu* + H*, by O–H scission.", "r²SCAN+rVV10": -0.9, "rev-vdW-DF2": -0.66, "optB88-vdW": -0.7}, {"member": "bare TiN(100)", "note": "tBuCOOH → O₂CtBu* + H*, by O–H scission, with the H going to the face's N. A path with no barrier was found."}, {"member": "methylated amorphous SiO₂ (a model of SiOCH), with 2.8 Si–CH₃ and 1.4 OH per nm²", "note": "OH* + tBuCOOH → O₂CtBu* + H₂O.", "r²SCAN+rVV10": 0.11, "rev-vdW-DF2": 0.2, "optB88-vdW": 0.03, "HSE06-D3(BJ)": 0.15, "ωB97M-V": 0.09}], "agreement": {"margin": 0.03, "all methods": {"on_each_member's_sign": {"agree": 4, "disagree": 1, "too_close_to_tell": 1}, "on_each_pair's_order": {"agree": 13, "disagree": 1, "too_close_to_tell": 1}}, "rev-vdW-DF2 against r²SCAN+rVV10": {"on_each_member's_sign": {"agree": 5, "disagree": 1}, "on_each_pair's_order": {"agree": 14, "disagree": 1}, "mean_difference": 0.167, "mean_absolute_difference_as_percent_of_the_mean_size": 31.0, "mean_absolute_difference_in_changes_between_members_as_percent_of_their_mean_size": 17.3}, "optB88-vdW against r²SCAN+rVV10": {"on_each_member's_sign": {"agree": 4, "disagree": 1, "too_close_to_tell": 1}, "on_each_pair's_order": {"agree": 13, "disagree": 1, "too_close_to_tell": 1}, "mean_difference": 0.055, "mean_absolute_difference_as_percent_of_the_mean_size": 30.0, "mean_absolute_difference_in_changes_between_members_as_percent_of_their_mean_size": 27.1}, "HSE06-D3(BJ) against r²SCAN+rVV10": {"on_each_member's_sign": {"agree": 3, "disagree": 0}, "on_each_pair's_order": {"agree": 3, "disagree": 0}, "mean_difference": 0.0233, "mean_absolute_difference_as_percent_of_the_mean_size": 14.3, "mean_absolute_difference_in_changes_between_members_as_percent_of_their_mean_size": 7.9}, "ωB97M-V against r²SCAN+rVV10": {"on_each_member's_sign": {"agree": 3, "disagree": 0}, "on_each_pair's_order": {"agree": 3, "disagree": 0}, "mean_difference": -0.00333, "mean_absolute_difference_as_percent_of_the_mean_size": 14.3, "mean_absolute_difference_in_changes_between_members_as_percent_of_their_mean_size": 13.2}}}, {"quantity": "the fastest reaction's effective free-energy barrier G at 250 °C and 10 Pa, in eV, such that its rate for a site is (kT/h) exp(−G/kT)", "methods_and_checks": ["Plane-wave PAW DFT on slabs in the DFT code. Learned potentials proposed the structures, r²SCAN+rVV10 converged them, and any other method is a single point on those. Energies have no zero-point terms. The fastest of the searched reactions is taken for each member, by transition-state theory at 250 °C and 10 Pa, so its sort can change along the series. No rate can exceed the gas's collisions with a site. A star marks what is bound to the surface, and an amorphous face is one small patch, whose sites may not be typical. A product can fall back until its by-product leaves, or until a further step uses it up, which is assumed to take a second. An H atom that splits off an arriving molecule on a metal is assumed not to return. This method's transition states missed our check against measurements: r²SCAN+rVV10 put 18 of 19, mostly of small molecules on silicon and metals, lower against the gas than experiments do, and was off by 0.38 eV on average (76% of their mean size, or 3.7 decades in a rate at 250 °C), and rev-vdW-DF2 by 0.30 eV (59%). A second check judged r²SCAN+rVV10's mean errors by pass marks that we fixed beforehand. Its measurements are mostly of small molecules, and its desorptions mostly of weakly bound ones, near 200 K. The 55 free-energy barriers to desorption from metals were 22% off, mostly too high, which passes, but is no better than guessing one value for all (rev-vdW-DF2 was 30% off, mostly too low, and misses). Without Au and Ag r²SCAN+rVV10's error is 32%, which would miss. The 31 on bare oxides and graphite were 18% off, which passes (rev-vdW-DF2 was 29% off, and misses). The 20 prefactors of desorption were 1.5 decades off, mostly too high, which only just passes, but is no better than guessing one value for all. The 16 free-energy barriers to a first reaction on metals were 26% off, mostly too low, which misses (rev-vdW-DF2 was 26% off, mostly too low, and misses). The 14 free-energy barriers to a layer's decomposition on metals were 51% off, mostly too high, which misses, and is no better than guessing one value for all (rev-vdW-DF2 was 50% off, and misses). The worst was four times too high, in a perfect layer that left its fragments no free site, and 3 more layers gave no value. The 10 chances that a precursor reacts at a collision were 4.2 decades off, too high in 8, which misses, and is no better than guessing one value for all (rev-vdW-DF2 was 4.0 decades off, too high in 8, and misses). About half of those references are our estimates from the dose that saturates a face, whereas the calculation is for its best site. The 12 chances that H₂ or CH₄ reacts at a collision with a metal were 1.6 decades off, too high in 12, which passes (rev-vdW-DF2 was 1.0 decades off, too high in 10, and passes). The 43 full layers' densities were 27% off, which misses. On metals the outcome was right for 42 of 43 molecules that react on heating, and 18 of 27 that leave whole, which misses. Another 5 of its slowest cases hadn't ended. No rate was checked for a precursor of Mo, Ru or Hf, on a native oxide, or for any precursor on a layer. These are calculated steps on ideal slabs, and no forecast of whether or where a film grows, even where the methods agree. A rule that we built on such steps called 22 of 50 published cases of selective deposition rightly (44%), where always saying “no selectivity” gets 25."], "members": [{"member": "amorphous HfO₂ with 6.7 OH per nm²", "note": "OH* + tBuCOOH → O₂CtBu* + H₂O. A path with no barrier was found. In r²SCAN+rVV10 that rate is 10^4.4 s⁻¹.", "r²SCAN+rVV10": 0.9, "rev-vdW-DF2": 0.9, "optB88-vdW": 0.9, "HSE06-D3(BJ)": 0.9, "ωB97M-V": 0.9}, {"member": "amorphous SiO₂ with 4.1 OH per nm²", "note": "OH* + tBuCOOH → O₂CtBu* + H₂O. One of its bonds parts where no saddle was located, so its saddle is that of another stage. In r²SCAN+rVV10 that rate is 10^-1.5 s⁻¹.", "r²SCAN+rVV10": 1.51, "rev-vdW-DF2": 1.58, "optB88-vdW": 1.41, "HSE06-D3(BJ)": 1.53, "ωB97M-V": 1.54}, {"member": "amorphous Si₃N₄ with 4.3 NH₂ and 4.3 NH per nm²", "note": "NH₂* + tBuCOOH → O₂CtBu* + NH₃. Another reaction is quicker, but mostly turns back (tBuCOOH → O₂CtBu* + H*, by O–H scission, opening one of the face's Si–N bonds). In r²SCAN+rVV10 that rate is 10^1.1 s⁻¹.", "r²SCAN+rVV10": 1.24, "rev-vdW-DF2": 1.29, "optB88-vdW": 1.11, "HSE06-D3(BJ)": 1.26, "ωB97M-V": 1.22}, {"member": "bare Cu(111)", "note": "tBuCOOH → O₂CtBu* + H*, by O–H scission. In r²SCAN+rVV10 that rate is 10^3.1 s⁻¹. By r²SCAN+rVV10 at 250 °C its H could return within a second, so its rate holds only if that H is carried off.", "r²SCAN+rVV10": 1.03, "rev-vdW-DF2": 1.35, "optB88-vdW": 1.27}, {"member": "bare Mo(110)", "note": "tBuCOOH → C₅H₉O* + O* + H*, in which further bonds part too. Bonds other than its own changed too, and the energies include that. In r²SCAN+rVV10 that rate is 10^4.4 s⁻¹. Even unreacted, the molecule stays bound for over a second.", "r²SCAN+rVV10": 0.9, "rev-vdW-DF2": 0.9, "optB88-vdW": 0.9}, {"member": "bare Ru(0001)", "note": "tBuCOOH → O₂CtBu* + H*, by O–H scission. In r²SCAN+rVV10 that rate is 10^4.4 s⁻¹.", "r²SCAN+rVV10": 0.9, "rev-vdW-DF2": 0.9, "optB88-vdW": 0.9}, {"member": "bare TiN(100)", "note": "tBuCOOH → O₂CtBu* + H*, by O–H scission, with the H going to the face's N. A path with no barrier was found. In r²SCAN+rVV10 that rate is 10^4.3 s⁻¹.", "r²SCAN+rVV10": 0.91, "rev-vdW-DF2": 1.14, "optB88-vdW": 0.98}, {"member": "methylated amorphous SiO₂ (a model of SiOCH), with 2.8 Si–CH₃ and 1.4 OH per nm²", "note": "OH* + tBuCOOH → O₂CtBu* + H₂O. In r²SCAN+rVV10 that rate is 10^-3.2 s⁻¹.", "r²SCAN+rVV10": 1.68, "rev-vdW-DF2": 1.78, "optB88-vdW": 1.61, "HSE06-D3(BJ)": 1.73, "ωB97M-V": 1.67}], "agreement": {"margin": 0.05, "all methods": {"on_each_member's_sign": {"agree": 8, "disagree": 0}, "on_each_pair's_order": {"agree": 21, "disagree": 1, "too_close_to_tell": 6}}, "rev-vdW-DF2 against r²SCAN+rVV10": {"on_each_member's_sign": {"agree": 8, "disagree": 0}, "on_each_pair's_order": {"agree": 21, "disagree": 1, "too_close_to_tell": 6}, "mean_difference": 0.0963, "mean_absolute_difference_as_percent_of_the_mean_size": 8.5, "mean_absolute_difference_in_changes_between_members_as_percent_of_their_mean_size": 38.4}, "optB88-vdW against r²SCAN+rVV10": {"on_each_member's_sign": {"agree": 8, "disagree": 0}, "on_each_pair's_order": {"agree": 21, "disagree": 1, "too_close_to_tell": 6}, "mean_difference": 0.00125, "mean_absolute_difference_as_percent_of_the_mean_size": 6.7, "mean_absolute_difference_in_changes_between_members_as_percent_of_their_mean_size": 37.8}, "HSE06-D3(BJ) against r²SCAN+rVV10": {"on_each_member's_sign": {"agree": 4, "disagree": 0}, "on_each_pair's_order": {"agree": 6, "disagree": 0}, "mean_difference": 0.0225, "mean_absolute_difference_as_percent_of_the_mean_size": 1.7, "mean_absolute_difference_in_changes_between_members_as_percent_of_their_mean_size": 5.7}, "ωB97M-V against r²SCAN+rVV10": {"on_each_member's_sign": {"agree": 4, "disagree": 0}, "on_each_pair's_order": {"agree": 6, "disagree": 0}, "mean_difference": 0.0, "mean_absolute_difference_as_percent_of_the_mean_size": 1.1, "mean_absolute_difference_in_changes_between_members_as_percent_of_their_mean_size": 6.1}}}, {"quantity": "the fastest reaction's barrier from the bound molecule, in eV", "methods_and_checks": ["Plane-wave PAW DFT on slabs in the DFT code. Learned potentials proposed the structures, r²SCAN+rVV10 converged them, and any other method is a single point on those. Energies have no zero-point terms. The fastest of the searched reactions is taken for each member, by transition-state theory at 250 °C and 10 Pa, so its sort can change along the series. No rate can exceed the gas's collisions with a site. A star marks what is bound to the surface, and an amorphous face is one small patch, whose sites may not be typical. A product can fall back until its by-product leaves, or until a further step uses it up, which is assumed to take a second. An H atom that splits off an arriving molecule on a metal is assumed not to return. This method's transition states missed our check against measurements: r²SCAN+rVV10 put 18 of 19, mostly of small molecules on silicon and metals, lower against the gas than experiments do, and was off by 0.38 eV on average (76% of their mean size, or 3.7 decades in a rate at 250 °C), and rev-vdW-DF2 by 0.30 eV (59%). A second check judged r²SCAN+rVV10's mean errors by pass marks that we fixed beforehand. Its measurements are mostly of small molecules, and its desorptions mostly of weakly bound ones, near 200 K. The 55 free-energy barriers to desorption from metals were 22% off, mostly too high, which passes, but is no better than guessing one value for all (rev-vdW-DF2 was 30% off, mostly too low, and misses). Without Au and Ag r²SCAN+rVV10's error is 32%, which would miss. The 31 on bare oxides and graphite were 18% off, which passes (rev-vdW-DF2 was 29% off, and misses). The 20 prefactors of desorption were 1.5 decades off, mostly too high, which only just passes, but is no better than guessing one value for all. The 16 free-energy barriers to a first reaction on metals were 26% off, mostly too low, which misses (rev-vdW-DF2 was 26% off, mostly too low, and misses). The 14 free-energy barriers to a layer's decomposition on metals were 51% off, mostly too high, which misses, and is no better than guessing one value for all (rev-vdW-DF2 was 50% off, and misses). The worst was four times too high, in a perfect layer that left its fragments no free site, and 3 more layers gave no value. The 10 chances that a precursor reacts at a collision were 4.2 decades off, too high in 8, which misses, and is no better than guessing one value for all (rev-vdW-DF2 was 4.0 decades off, too high in 8, and misses). About half of those references are our estimates from the dose that saturates a face, whereas the calculation is for its best site. The 12 chances that H₂ or CH₄ reacts at a collision with a metal were 1.6 decades off, too high in 12, which passes (rev-vdW-DF2 was 1.0 decades off, too high in 10, and passes). The 43 full layers' densities were 27% off, which misses. On metals the outcome was right for 42 of 43 molecules that react on heating, and 18 of 27 that leave whole, which misses. Another 5 of its slowest cases hadn't ended. No rate was checked for a precursor of Mo, Ru or Hf, on a native oxide, or for any precursor on a layer. These are calculated steps on ideal slabs, and no forecast of whether or where a film grows, even where the methods agree. A rule that we built on such steps called 22 of 50 published cases of selective deposition rightly (44%), where always saying “no selectivity” gets 25."], "members": [{"member": "amorphous SiO₂ with 4.1 OH per nm²", "note": "OH* + tBuCOOH → O₂CtBu* + H₂O. One of its bonds parts where no saddle was located, so its saddle is that of another stage.", "r²SCAN+rVV10": 1.21, "rev-vdW-DF2": 1.19, "optB88-vdW": 1.25, "HSE06-D3(BJ)": 1.27, "ωB97M-V": 1.22}, {"member": "amorphous Si₃N₄ with 4.3 NH₂ and 4.3 NH per nm²", "note": "NH₂* + tBuCOOH → O₂CtBu* + NH₃. Another reaction is quicker, but mostly turns back (tBuCOOH → O₂CtBu* + H*, by O–H scission, opening one of the face's Si–N bonds).", "r²SCAN+rVV10": 0.8, "rev-vdW-DF2": 0.78, "optB88-vdW": 0.74, "HSE06-D3(BJ)": 0.84, "ωB97M-V": 0.73}, {"member": "bare Cu(111)", "note": "tBuCOOH → O₂CtBu* + H*, by O–H scission.", "r²SCAN+rVV10": 0.65, "rev-vdW-DF2": 0.72, "optB88-vdW": 0.75}, {"member": "bare Mo(110)", "note": "tBuCOOH → C₅H₉O* + O* + H*, in which further bonds part too. Bonds other than its own changed too, and the energies include that.", "r²SCAN+rVV10": 0.51, "rev-vdW-DF2": 0.45, "optB88-vdW": 0.5}, {"member": "bare Ru(0001)", "note": "tBuCOOH → O₂CtBu* + H*, by O–H scission.", "r²SCAN+rVV10": 0.37, "rev-vdW-DF2": 0.39, "optB88-vdW": 0.42}, {"member": "methylated amorphous SiO₂ (a model of SiOCH), with 2.8 Si–CH₃ and 1.4 OH per nm²", "note": "OH* + tBuCOOH → O₂CtBu* + H₂O.", "r²SCAN+rVV10": 1.01, "rev-vdW-DF2": 1.02, "optB88-vdW": 1.08, "HSE06-D3(BJ)": 1.07, "ωB97M-V": 1.01}], "agreement": {"margin": 0.03, "all methods": {"on_each_member's_sign": {"agree": 6, "disagree": 0}, "on_each_pair's_order": {"agree": 14, "disagree": 0, "too_close_to_tell": 1}}, "rev-vdW-DF2 against r²SCAN+rVV10": {"on_each_member's_sign": {"agree": 6, "disagree": 0}, "on_each_pair's_order": {"agree": 15, "disagree": 0}, "mean_difference": 0.0, "mean_absolute_difference_as_percent_of_the_mean_size": 4.4, "mean_absolute_difference_in_changes_between_members_as_percent_of_their_mean_size": 13.7}, "optB88-vdW against r²SCAN+rVV10": {"on_each_member's_sign": {"agree": 6, "disagree": 0}, "on_each_pair's_order": {"agree": 14, "disagree": 0, "too_close_to_tell": 1}, "mean_difference": 0.0317, "mean_absolute_difference_as_percent_of_the_mean_size": 7.3, "mean_absolute_difference_in_changes_between_members_as_percent_of_their_mean_size": 17.9}, "HSE06-D3(BJ) against r²SCAN+rVV10": {"on_each_member's_sign": {"agree": 3, "disagree": 0}, "on_each_pair's_order": {"agree": 3, "disagree": 0}, "mean_difference": 0.0533, "mean_absolute_difference_as_percent_of_the_mean_size": 5.3, "mean_absolute_difference_in_changes_between_members_as_percent_of_their_mean_size": 4.9}, "ωB97M-V against r²SCAN+rVV10": {"on_each_member's_sign": {"agree": 3, "disagree": 0}, "on_each_pair's_order": {"agree": 3, "disagree": 0}, "mean_difference": -0.02, "mean_absolute_difference_as_percent_of_the_mean_size": 2.6, "mean_absolute_difference_in_changes_between_members_as_percent_of_their_mean_size": 19.5}}}]}